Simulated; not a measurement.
{"material": "P4₂/mnm TiO₂(100) on Fm-3m NiSi₂(110)", "what": "A dielectric film's permittivity, and the inverse capacitance of its ideal interface, calculated in r²SCAN+rVV10", "check_against_measurements": "The interface capacitance from this method failed its check against measurements, so it is only an ideal, abrupt interface's and shouldn't be taken for a real device's. On six measured capacitors it did worse than guessing, being about 60 m²/F too low for two of amorphous Al₂O₃, for which sapphire stood in, and from 7 too low to 9 too high for the others. The permittivities were far better than guessing, but also missed the bars that were set beforehand: the static one through a few crystals with soft modes, and the electronic one narrowly.", "cell": {"method": "Both lattices are from r²SCAN+rVV10 in VASP, and the electrode is strained to fit the film. This is the pair's smallest fit, whose faces needn't be those that would grow. The learned potential PET-MAD, with D3's dispersion, relaxed 32 placings and chose the endings and how the two lie. r²SCAN+rVV10 in our DFT code then relaxed the stack to 0.01 eV/Å, within any symmetry that it nearly had, and with the electrode's last 3 Å held where that potential left it. The DFT runs have no spin. It wasn't searched for unstable modes, and nothing tests whether the two would react.", "film": {"bulk_lattice_lengths_A": [4.587, 4.587, 2.957], "atoms": 90, "thickness_between_outer_atoms_A": 22.7, "plane_at_the_interface_before_relaxing": "3 O"}, "electrode": {"bulk_lattice_lengths_A": [5.375, 5.375, 5.375], "atoms": 30, "thickness_between_outer_atoms_A": 7.6, "plane_at_the_interface_before_relaxing": "2 Ni and 4 Si", "strain_in_the_plane": "+4.5% and −4.7%"}, "shortest_distance_across": "1.69 Å, from the electrode's Si to the film's O"}, "with_frozen_ions": {"method": "r²SCAN+rVV10, with electrons and then holes drawn in by a charged sheet over the film. The ions are frozen.", "program": "our DFT code", "no_value": "The gate changed the filling of the film's own levels by more than our limit, which is 2% of the added carriers, with both electrons and holes. That says nothing of a real stack's leakage, since this functional's gaps are too narrow and the levels may belong to the film's cut faces."}, "bulk_crystal": {"method": "The dielectric response of the film's bulk crystal in r²SCAN+rVV10, along the film's normal, at 0 K and in a fixed cell", "program": "our DFT code", "known_error": "Against measurements, the electronic value was 5% too high on average (41 crystals). The static one was a median of 5% off (43), but up to 60% too high where a mode is soft, and over three times too high in rutile.", "warnings": ["Some of these results are doubtful; see the notes after them."], "pressure_at_this_lattice_GPa": -1.0, "static_permittivity": 311.0, "electronic_permittivity": 6.61, "notes_on_the_results": {"warnings": ["The static dielectric tensor may be off by 0.2% because a polar mode is soft. Rerun with .accuracy('high') and without any SCF tolerance, then compare the two tensors."]}}, "structure": {"about": "As relaxed above. The first 90 atoms are the film's.", "cell_in_the_plane_A": [[2.957, 4.587], [-5.915, 4.587]], "symbols": "O Ti O O Ti O O Ti O O Ti O O Ti O O Ti O O Ti O O Ti O O Ti O O Ti O O Ti O O Ti O O Ti O O Ti O O Ti O O Ti O O Ti O O Ti O O Ti O O Ti O O Ti O O Ti O O Ti O O Ti O O Ti O O Ti O O Ti O O Ti O O Ti O O Ti O Ni Si Si Ni Si Si Ni Si Si Ni Si Si Ni Si Si Ni Si Si Ni Si Si Ni Si Si Ni Si Si Ni Si Si", "positions_A": "-2.91 6.12 37.91; -1.44 6.62 36.95; -2.91 7.82 36.16; -1.44 5.43 35.56; -2.91 4.38 34.71; -4.39 3.56 33.81; -2.91 5.86 33.27; -1.44 6.69 32.38; -2.91 7.66 31.50; -1.44 5.36 30.98; -2.91 4.41 30.11; -4.39 3.54 29.20; -2.91 5.84 28.69; -1.43 6.72 27.82; -2.91 7.64 26.90; -1.43 5.35 26.39; -2.91 4.42 25.54; -4.39 3.53 24.61; -2.91 5.82 24.08; -1.43 6.74 23.26; -2.92 7.65 22.31; -1.43 5.36 21.76; -2.91 4.43 20.98; -4.41 3.53 20.01; -2.92 5.81 19.42; -1.46 6.79 18.68; -2.93 7.71 17.59; -1.42 5.52 17.10; -2.86 4.41 16.50; -4.22 3.70 15.20; 0.04 1.53 37.91; -4.39 6.62 36.95; 0.04 3.23 36.16; -4.39 5.43 35.56; -2.91 8.96 34.71; 1.52 3.56 33.81; 0.04 1.27 33.27; 1.52 2.11 32.38; 0.04 3.08 31.50; -4.39 5.36 30.98; 0.04 -0.18 30.11; 1.52 3.54 29.20; 0.04 1.25 28.69; 1.52 2.13 27.82; 0.04 3.05 26.90; -4.39 5.35 26.39; 0.04 -0.16 25.55; 1.52 3.53 24.61; 0.04 1.23 24.08; 1.52 2.15 23.27; 0.05 3.06 22.31; -4.39 5.36 21.78; 0.04 -0.16 21.00; 1.54 3.53 19.99; 0.07 1.22 19.45; -4.37 6.77 18.66; 0.04 3.12 17.77; -4.44 5.46 17.03; 0.04 -0.09 16.32; 1.36 3.77 15.21; 0.04 6.12 37.91; -1.44 2.03 36.95; -2.91 3.23 36.16; 1.52 5.43 35.56; 0.04 4.38 34.71; -1.44 3.56 33.81; 0.04 5.86 33.27; -1.44 2.11 32.38; -2.91 3.08 31.50; 1.52 5.36 30.98; 0.04 4.41 30.11; -1.44 3.54 29.20; 0.04 5.84 28.69; -1.43 2.13 27.82; -2.91 3.05 26.90; 1.52 5.35 26.39; 0.04 4.42 25.54; -1.43 3.53 24.60; 0.04 5.82 24.08; -1.44 2.15 23.26; -2.92 3.06 22.31; 1.51 5.36 21.76; 0.04 4.40 20.97; -1.44 3.50 20.02; 0.02 5.79 19.43; -1.43 2.09 18.74; -2.91 3.14 17.76; 1.57 5.46 17.08; -0.01 4.39 16.51; -1.42 3.62 15.53; -4.31 5.90 6.11; 0.95 3.67 6.00; -0.69 1.24 6.00; 1.61 4.75 8.05; -4.99 4.72 7.90; -3.62 7.08 7.90; -4.31 5.90 9.82; 0.91 3.59 9.87; -0.66 1.34 9.87; 1.59 4.75 11.79; -5.03 4.69 11.69; -3.58 7.11 11.69; -4.28 5.89 13.38; 0.93 3.45 13.60; -0.58 1.41 13.64; -1.35 3.60 6.11; -2.00 5.96 6.00; -3.65 3.54 6.00; -1.35 7.05 8.05; -2.03 2.43 7.90; -0.66 4.78 7.90; -1.34 3.60 9.84; -2.04 5.85 9.85; -3.60 3.64 9.86; -1.34 7.04 11.73; -2.04 2.41 11.76; -0.68 4.78 11.77; -1.38 3.58 13.57; -2.06 5.83 13.59; -3.67 3.68 13.59"}, "run_times": ["structure search with the learned potential PET-MAD and D3 (120 atoms): 275 s on 16 vCPUs (AMD EPYC).", "r²SCAN+rVV10 relaxation of the stack in our DFT code (120 atoms): 811 s on 16 vCPUs (AMD EPYC).", "r²SCAN+rVV10 gating of the stack with frozen ions in our DFT code, 2 runs (120 atoms): 642 to 726 s each on 16 vCPUs (AMD EPYC).", "r²SCAN+rVV10 dielectric response of the bulk crystal in our DFT code (6 atoms): 30 s on 16 vCPUs (Intel Xeon)."]}